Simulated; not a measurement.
{"formula": "Ba2Ca3Ag4", "space_group": "P2_1/c", "property": "relaxed structure and formation energy", "method": {"name": "r²SCAN", "program": "dft", "known_error": "On alloys and other crystals with few anions or none in our tests, it missed measured formation enthalpies by 0.05 eV per atom and volumes by 1.5% on average. Its competing phases and elements may have used any of our builds. Put on one zero, their energies agreed within 0.13 meV per atom in nine of ten, but about one magnetic run in fifty ended in another state."}, "notes": ["A learned potential took the relaxation's first steps, and DFT finished it. No distortion of lower symmetry was looked for, except any that an order of spins or orbitals brings, so the crystal may be unstable against one.", "The hull is built from a list of measured and predicted phases of these elements, in the same method. Most of those were relaxed by a learned potential and then loosely by DFT, which in a few left the potential's cell as it was.", "In our tests the cohesive energies of 22 transition metals missed by 0.4 eV per atom on average, and a compound carries its elements' errors in proportion.", "The states at the Fermi level are averaged over about 0.1 eV.", "A label such as Ca1 counts that element's sites, in the structure's order.", "The formation energy is relative to bcc Ba, fcc Ca and fcc Ag.", "Our list of phases has no other structure of this formula, so none was compared."], "structure": {"cell": {"a": 8.507, "b": 8.538, "c": 8.34, "beta": 109.01}, "sites": [["Ba", "4e", 0.3075, 0.1727, 0.4325], ["Ca", "2a", 0, 0, 0], ["Ca", "4e", 0.2477, 0.6731, 0.2507], ["Ag", "4e", 0.0014, 0.6198, 0.8772], ["Ag", "4e", 0.4169, 0.5392, 0.6224]], "relaxed_in": "r²SCAN", "before_relaxation": {"source": "a calculated one from the Alexandria database", "space_group": "P2_1/c", "cell": {"a": 8.554, "b": 8.551, "c": 8.411, "beta": 109.24}, "sites": [["Ba", "4e", 0.3072, 0.1723, 0.432], ["Ca", "2a", 0, 0, 0], ["Ca", "4e", 0.2485, 0.6711, 0.2509], ["Ag", "4e", 0.0017, 0.6224, 0.8759], ["Ag", "4e", 0.4159, 0.5405, 0.6247]]}}, "values": {"formation_energy_eV_per_atom": -0.272, "energy_above_hull_meV_per_atom": 0, "cohesive_energy_eV_per_atom": 2.69, "band_gap_eV": 0.0, "states_at_fermi_level_per_eV_per_atom": 0.57, "unenhanced_sommerfeld_coefficient_mJ_per_K2_per_mol_of_atoms": 1.33, "density_g_per_cm3": 4.79, "volume_Å3_per_atom": 31.82, "magnetic_order": "none", "dimensions_of_bonding": 3, "is_polar": false, "nearest_neighbours_Å": {"Ag–Ag": 2.9, "Ca–Ag": 3.17, "Ba–Ag": 3.49}, "neighbours": {"Ba": "7 Ag at 3.49 to 3.86 Å, 4 Ca (2 at 3.99, 1 at 4.06 and 1 at 4.11 Å) and 3 Ba (1 at 4.28 and 2 at 4.37 Å)", "Ca1": "6 Ag (2 at 3.30, 2 at 3.37 and 2 at 3.41 Å), 4 Ca (2 at 3.71 and 2 at 3.72 Å) and 4 Ba at 3.99 Å", "Ca2": "6 Ag at 3.17 to 3.25 Å, 2 Ca at 3.71 and 3.72 Å and 2 Ba at 4.06 and 4.11 Å", "Ag1": "1 Ag at 2.90 Å, 5 Ca at 3.17 to 3.41 Å and 3 Ba (2 at 3.51 and 1 at 3.53 Å)", "Ag2": "1 Ag at 2.91 Å, 4 Ca at 3.17 to 3.37 Å and 4 Ba at 3.49 to 3.86 Å"}, "lowest_mixture_of_other_formulas": [{"formula": "BaAg", "space_group": "Pnma", "share_of_atoms": 0.444, "formation_energy_eV_per_atom": -0.267, "structure_is_from": "the Materials Project"}, {"formula": "Ca5Ag3", "space_group": "I4/mcm", "share_of_atoms": 0.444, "formation_energy_eV_per_atom": -0.257, "structure_is_from": "the Materials Project"}, {"formula": "CaAg", "space_group": "Cmcm", "share_of_atoms": 0.111, "formation_energy_eV_per_atom": -0.306, "structure_is_from": "the Materials Project"}], "energy_above_that_mixture_meV_per_atom": -5}, "notes_on_the_results": {"notes": ["The relaxed crystal is itself among the listed phases, one from Alexandria.", "No lower state came from starting with parallel spins."]}, "run_times": {"relaxation_and_ground_state": ["The learned potential PET-MAD, first guess at the structure, which DFT may not use (18 atoms): 14 s on 4 vCPUs (AMD EPYC).", "r²SCAN single point, 5 runs (18 atoms): from 8 s (60 k-points, light settings) to 34 s (3×3×3 k-mesh, spin-polarised) on 16 vCPUs (AMD EPYC), summing to 1.9 min.", "r²SCAN relaxation (18 atoms, 72 k-points, 4 steps): 15 s on 16 vCPUs (AMD EPYC).", "r²SCAN single point with band energies (18 atoms, 90 k-points, bands at 137 k-points): 37 s on 16 vCPUs (AMD EPYC).", "Together these used 44 vCPU-minutes."]}}